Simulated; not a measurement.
{"formula": "Zr2NiPdAg2In2", "space_group": "P-4m2", "property": "Bader charges", "method": {"name": "r²SCAN, with Bader's analysis of the density", "program": "our DFT code", "known_error": "In our tests on over 100 crystals, our DFT code's and VASP's mean charges of an element differed by 0.01 e in the median, and by about 0.3 e at most, in perchlorates, where our DFT code's match a calculation with all the electrons."}, "notes": ["Sites are numbered by element in the order of the structure's list, and are given only where an element's atoms differ by 0.05 e or more.", "A Bader charge is not an oxidation state: in a salt it's usually smaller, and in an alloy it also counts how the atoms share the space.", "Our own script averages the atoms' charges, and gives any maximum of the density on a bond between two like atoms of a non-metal or metalloid to those atoms.", "Electrons between the atoms, as in an electride, count as an atom's unless the density has a maximum there."], "values": {"mean_charges_e": {"Zr": 1.56, "Ni": -0.84, "Pd": -1.1, "Ag": -0.69, "In": 0.1}, "charges_of_unlike_sites_e": {"Ag1": -0.73, "Ag2": -0.65}, "mean_basin_volumes_Å3": {"Zr": 14.5, "Ni": 17.1, "Pd": 20.9, "Ag": 19.3, "In": 18.8}}, "structure": {"cell": {"a": 4.636, "c": 6.669}, "sites": [["Zr", "2g", 0, 0.5, 0.241], ["Ni", "1a", 0, 0, 0], ["Pd", "1c", 0.5, 0.5, 0.5], ["Ag", "1b", 0.5, 0.5, 0], ["Ag", "1d", 0, 0, 0.5], ["In", "2g", 0, 0.5, 0.7552]], "relaxed_in": "r²SCAN", "starting_structure": "a calculated one from the Open Quantum Materials Database"}, "ground_state": {"method": "r²SCAN", "program": "our DFT code", "energy_above_hull_meV_per_atom": 77, "magnetic_order": "none"}, "run_times": {"this_property": ["Our DFT code, r²SCAN single point with Bader charges (8 atoms, 640 k-points): 40 s on 4 vCPUs (AMD EPYC)."]}}